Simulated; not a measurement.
{"formula": "MgZr2O5", "space_group": "Cmcm", "property": "Seebeck coefficient against doping and temperature", "of": {"carriers": "holes"}, "method": {"name": "Boltzmann equation at a constant relaxation time, on r²SCAN's bands with spin–orbit coupling", "program": "The DFT code and BoltzTraP2 26.3.1", "known_error": "In our only tests with gaps over 1 eV in r²SCAN, on three oxides and TiCoSb, whose gaps reach 2.2 eV, it fell short of all 14 measured coefficients, typically by a third. Our checks add no k-points between the lines that a note describes, so a value can occasionally be off by several times what they show, above all where many bands cross near an edge, as in a supercell."}, "notes": ["Each mass is that of one parabolic band with as many holes and the same conductivity or Seebeck coefficient.", "While one sign of carrier conducts, the coefficient depends on how the relaxation time changes with energy, and not on its length. The second set of values has scattering in proportion to the density of states, which in doped crystals missed measurements by more, nearly always falling short, and sometimes had the wrong sign.", "Doping only moves the Fermi level in the static crystal's bands, which is crude at 10²¹ per cm³. Phonon drag and polarons are left out, and whether the crystal can be so doped or so heated isn't calculated.", "The remaining notes are on the crystal's structure and ground state.", "The gap in r²SCAN is typically 20 to 30% too narrow, by our tests."], "caution": "Some of these results are doubtful; see the notes after them.", "values": {"net_doping_per_cm3": [1e+18, 1e+19, 1e+20, 1e+21], "seebeck_coefficient_microvolt_per_K": {"300 K": [679, 481, 285, 114], "600 K": [779, 581, 384, 198], "900 K": [837, 638, 441, 248]}, "seebeck_coefficient_with_scattering_by_density_of_states_microvolt_per_K": {"300 K": [636, 438, 240, 53], "600 K": [715, 516, 319, 127], "900 K": [771, 573, 375, 181]}, "seebeck_coefficient_by_axis_microvolt_per_K": {"a": {"300 K": [773, 575, 380, 223], "600 K": [903, 705, 506, 309], "900 K": [929, 730, 532, 332]}, "b": {"300 K": [676, 478, 282, 108], "600 K": [784, 585, 389, 206], "900 K": [864, 666, 468, 280]}, "c": {"300 K": [676, 478, 282, 108], "600 K": [767, 569, 372, 183], "900 K": [818, 620, 422, 228]}}, "conductivity_over_relaxation_time_1e18_per_ohm_m_s": {"300 K": [0.018, 0.17, 1.7, 14], "600 K": [0.012, 0.12, 1.1, 10], "900 K": [0.0083, 0.083, 0.82, 7.7]}, "conductivity_over_relaxation_time_by_axis_1e18_per_ohm_m_s": {"a": {"300 K": [0.0016, 0.016, 0.17, 2.1], "600 K": [0.0028, 0.028, 0.28, 3.1], "900 K": [0.0034, 0.034, 0.34, 3.5]}, "b": {"300 K": [0.0038, 0.038, 0.38, 3.0], "600 K": [0.0025, 0.025, 0.24, 2.1], "900 K": [0.0019, 0.019, 0.19, 1.8]}, "c": {"300 K": [0.047, 0.47, 4.6, 37], "600 K": [0.029, 0.29, 2.9, 25], "900 K": [0.02, 0.2, 1.9, 18]}}, "fermi_level_below_the_valence_band_top_eV": {"300 K": [-0.15, -0.09, -0.03, 0.06], "600 K": [-0.36, -0.24, -0.12, 0.01], "900 K": [-0.6, -0.42, -0.24, -0.05]}, "conductivity_mass_in_electron_masses": {"300 K": [1.6, 1.6, 1.6, 2.0], "600 K": [2.4, 2.4, 2.5, 2.8], "900 K": [3.4, 3.4, 3.4, 3.7]}, "seebeck_mass_in_electron_masses": {"300 K": [4.2, 4.2, 4.2, 4.2], "600 K": [4.6, 4.6, 4.6, 4.7], "900 K": [4.8, 4.8, 4.8, 4.8]}, "highest_power_factor_over_relaxation_time_1e10_W_per_m_K2_s": {"300 K": 20, "600 K": 39, "900 K": 47}, "doping_at_that_power_factor_per_cm3": {"300 K": 5e+20, "600 K": 1e+21, "900 K": 1e+21}, "seebeck_coefficient_at_that_power_factor_microvolt_per_K": {"300 K": 161, "600 K": 198, "900 K": 248}, "gap_of_these_bands_eV": 4.92}, "structure": {"cell": {"a": 3.975, "b": 10.375, "c": 10.458}, "sites": [["Mg", "4c", 0, 0.185, 0.25], ["Zr", "8f", 0, 0.1369, 0.5691], ["O", "4c", 0, 0.769, 0.25], ["O", "8f", 0, 0.0486, 0.1138], ["O", "8f", 0, 0.3048, 0.069]], "relaxed_in": "r²SCAN", "starting_structure": "a calculated one from the Open Quantum Materials Database"}, "ground_state": {"method": "r²SCAN", "program": "dft", "energy_above_hull_meV_per_atom": 54, "magnetic_order": "none"}, "notes_on_the_results": {"notes": ["The bands have a gap of 4.92 eV, against a gap of 4.92 eV without spin–orbit coupling.", "Within 0.3 eV of their top, the valence bands have maxima at Γ (one valley), at the zone-boundary point k = (0.5, 0.5, 0.5) (one valley, 0.13 eV lower), at a point near k = (0.46, 0.25, 0.22) (one valley, 0.20 eV lower), at a point near k = (0.12, 1, 0) (2 valleys, 0.22 eV lower) and further off at other points. Here k is in the reciprocal axes of the conventional cell. Valleys with a barrier of under 15 meV between them count as one. Where two bands cross, the interpolation can make the crossing look like a valley.", "The sums count the calculated bands' states within 1.2 eV of the band edges, with BoltzTraP2's limit on the Fermi function's argument (fd._FD_XMAX) set to 60. For the second set, our script finds the mean squared velocity at each energy in bins of 0.005 meV, on up to eight randomly shifted k-meshes.", "BoltzTraP2 interpolated the bands from 777 k-points that symmetry leaves distinct, and misses further points near the edges by about 1 meV. The crystal's lattice planes lie up to 10.5 Å apart, so each k-point near a band edge was put on a line of 12 across the zone, at right angles to those planes. As a check, the sums were repeated with lines of half as many, and with a Fourier series that is smoother from one line to the next, each time with other random shifts. That changes the given tables of Seebeck coefficients and conductivities by 4% or less, with a coefficient's size taken as at least 86 μV/K and at most 500.", "The values without an axis are for grains of all orientations side by side. It can conduct under 5% as well along a as it does at best, so the coefficient there is of little use.", "The highest power factor is sought among the dopings of 10¹⁷ to 10²¹ per cm³ that give the coefficient the carriers' own sign, and leave the Fermi level within 0.5 eV of the gap. At 600 and 900 K it is still rising at one of those limits."]}, "run_times": {"this_property": ["r²SCAN+SOC single point with band energies, 5 runs (16 atoms, 48 k-points): from 18 s (bands at 40 k-points) to 7.1 min (bands at 239 k-points) on 16 vCPUs, summing to 9.7 min.", "BoltzTraP2, band interpolation and Boltzmann transport, 3 runs (16 atoms, 19 bands): from 38 s (639 irreducible k-points) to 41 s (777 irreducible k-points) on 4 vCPUs (AMD EPYC), summing to 2.0 min.", "BoltzTraP2, band interpolation and search for valleys (16 atoms, 19 bands, 306 irreducible k-points): 3 s on 4 vCPUs (AMD EPYC).", "Together these used 2.7 vCPU-hours."]}}